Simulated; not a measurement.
{"series": "Ions by the loss of Cl from WF2Clₙ, in the gas", "what_changes": "the number of Cl ligands, n", "about": "These values are gathered from the members' own records, and the series may have further members that aren't given here. A pair of members is compared in the methods that have both. The methods disagree on it if two put it in opposite orders, each by more than any stated margin, and it's otherwise too close to tell if one is within that margin. Signs are counted likewise. A percentage is null where the mean size is within the margin. Agreement between methods doesn't show that they're right.", "quantities": [{"quantity": "the threshold at 0 K of dissociative attachment, with the electron on what is lost, in eV", "methods_and_checks": ["A threshold is the least energy that an electron has to bring for the parts at rest, with no barrier or resonance calculated, and a negative one means that the step gives out energy. Single points in PySCF, in a triple-zeta basis with diffuse functions (quadruple zeta for CCSD(T)), on ωB97X-D3(BJ) structures, with a shared spin–orbit shift and, unless the value is vertical, zero-point energy. A member may never have been made. Each ion has the lowest form that any start reached. Other isomers weren't searched for, and may lie lower. Thresholds of attachment aren't checked against measurements."], "members": [{"member": "e⁻ + WF2Cl → WF2 + Cl⁻", "note": "The methods disagree on the spin of WF2: the singlet is lower in r²SCAN-D4, by up to 0.13 eV. The relaxed WF2 is taken as the triplet in every method. The methods disagree on the spin of WF2: the quintet is lower in r²SCAN-D4, by up to 0.09 eV. The relaxed WF2 is taken as the triplet in every method.", "ωB97M-V": 0.23, "PBE0-D3(BJ)": 0.7, "r²SCAN-D4": 0.88, "B2GP-PLYP-D3(BJ)": 0.42, "CCSD(T)": 0.36}, {"member": "e⁻ + WF2Cl2 → WF2Cl + Cl⁻", "ωB97M-V": 0.15, "PBE0-D3(BJ)": 0.2, "r²SCAN-D4": 0.3, "B2GP-PLYP-D3(BJ)": 0.25, "CCSD(T)": 0.1}, {"member": "e⁻ + WF2Cl3 → WF2Cl2 + Cl⁻", "ωB97M-V": -0.31, "PBE0-D3(BJ)": -0.13, "r²SCAN-D4": 0.04, "B2GP-PLYP-D3(BJ)": -0.08, "CCSD(T)": -0.2}, {"member": "e⁻ + WF2Cl4 → WF2Cl3 + Cl⁻", "ωB97M-V": -1.4, "PBE0-D3(BJ)": -1.07, "r²SCAN-D4": -0.81, "B2GP-PLYP-D3(BJ)": -0.96, "CCSD(T)": -1.18}], "agreement": {"margin": 0.05, "all methods": {"on_each_member's_sign": {"agree": 3, "disagree": 0, "too_close_to_tell": 1}, "on_each_pair's_order": {"agree": 6, "disagree": 0}}, "PBE0-D3(BJ) against ωB97M-V": {"on_each_member's_sign": {"agree": 4, "disagree": 0}, "on_each_pair's_order": {"agree": 6, "disagree": 0}, "mean_difference": 0.257, "mean_absolute_difference_as_percent_of_the_mean_size": 49.3, "mean_absolute_difference_in_changes_between_members_as_percent_of_their_mean_size": 26.4}, "r²SCAN-D4 against ωB97M-V": {"on_each_member's_sign": {"agree": 3, "disagree": 0, "too_close_to_tell": 1}, "on_each_pair's_order": {"agree": 6, "disagree": 0}, "mean_difference": 0.435, "mean_absolute_difference_as_percent_of_the_mean_size": 83.3, "mean_absolute_difference_in_changes_between_members_as_percent_of_their_mean_size": 32.5}, "B2GP-PLYP-D3(BJ) against ωB97M-V": {"on_each_member's_sign": {"agree": 4, "disagree": 0}, "on_each_pair's_order": {"agree": 6, "disagree": 0}, "mean_difference": 0.24, "mean_absolute_difference_as_percent_of_the_mean_size": 45.9, "mean_absolute_difference_in_changes_between_members_as_percent_of_their_mean_size": 19.8}, "CCSD(T) against ωB97M-V": {"on_each_member's_sign": {"agree": 4, "disagree": 0}, "on_each_pair's_order": {"agree": 6, "disagree": 0}, "mean_difference": 0.102, "mean_absolute_difference_as_percent_of_the_mean_size": 24.4, "mean_absolute_difference_in_changes_between_members_as_percent_of_their_mean_size": 15.5}}}, {"quantity": "the threshold at 0 K of dissociative ionisation, in eV", "methods_and_checks": ["A threshold is the least energy that an electron has to bring for the parts at rest, with no barrier or resonance calculated, and a negative one means that the step gives out energy. Single points in PySCF, in a triple-zeta basis with diffuse functions (quadruple zeta for CCSD(T)), on ωB97X-D3(BJ) structures, with a shared spin–orbit shift and, unless the value is vertical, zero-point energy. A member may never have been made. Each ion has the lowest form that any start reached. Other isomers weren't searched for, and may lie lower. The check that follows covers only the members that are marked as within it. On 16 measured thresholds of dissociative ionisation (of halomethanes, three hydrides and three carbonyls), ωB97M-V is off by a mean of 0.25 eV (2.1%), which passes the limit of 3% that was set beforehand, as do its trends."], "members": [{"member": "e⁻ + WF2Cl → WF2⁺ + Cl + 2 e⁻", "ωB97M-V": 12.57, "PBE0-D3(BJ)": 12.58, "r²SCAN-D4": 12.57, "B2GP-PLYP-D3(BJ)": 12.5, "CCSD(T)": 12.43}, {"member": "e⁻ + WF2Cl2 → WF2Cl⁺ + Cl + 2 e⁻", "note": "The singlet of WF2Cl⁺ lies too close to its triplet to be sure of its spin.", "ωB97M-V": 12.15, "PBE0-D3(BJ)": 12.11, "r²SCAN-D4": 12.12, "B2GP-PLYP-D3(BJ)": 12.09, "CCSD(T)": 12.04}, {"member": "e⁻ + WF2Cl3 → WF2Cl2⁺ + Cl + 2 e⁻", "ωB97M-V": 11.58, "PBE0-D3(BJ)": 11.56, "r²SCAN-D4": 11.6, "B2GP-PLYP-D3(BJ)": 11.54, "CCSD(T)": 11.55}, {"member": "e⁻ + WF2Cl4 → WF2Cl3⁺ + Cl + 2 e⁻", "ωB97M-V": 11.0, "PBE0-D3(BJ)": 11.06, "r²SCAN-D4": 11.13, "B2GP-PLYP-D3(BJ)": 11.04, "CCSD(T)": 11.02}], "agreement": {"margin": 0.05, "all methods": {"on_each_member's_sign": {"agree": 4, "disagree": 0}, "on_each_pair's_order": {"agree": 6, "disagree": 0}}, "PBE0-D3(BJ) against ωB97M-V": {"on_each_member's_sign": {"agree": 4, "disagree": 0}, "on_each_pair's_order": {"agree": 6, "disagree": 0}, "mean_difference": 0.0025, "mean_absolute_difference_as_percent_of_the_mean_size": 0.3, "mean_absolute_difference_in_changes_between_members_as_percent_of_their_mean_size": 6.3}, "r²SCAN-D4 against ωB97M-V": {"on_each_member's_sign": {"agree": 4, "disagree": 0}, "on_each_pair's_order": {"agree": 6, "disagree": 0}, "mean_difference": 0.03, "mean_absolute_difference_as_percent_of_the_mean_size": 0.4, "mean_absolute_difference_in_changes_between_members_as_percent_of_their_mean_size": 9.5}, "B2GP-PLYP-D3(BJ) against ωB97M-V": {"on_each_member's_sign": {"agree": 4, "disagree": 0}, "on_each_pair's_order": {"agree": 6, "disagree": 0}, "mean_difference": -0.0325, "mean_absolute_difference_as_percent_of_the_mean_size": 0.4, "mean_absolute_difference_in_changes_between_members_as_percent_of_their_mean_size": 6.6}, "CCSD(T) against ωB97M-V": {"on_each_member's_sign": {"agree": 4, "disagree": 0}, "on_each_pair's_order": {"agree": 6, "disagree": 0}, "mean_difference": -0.065, "mean_absolute_difference_as_percent_of_the_mean_size": 0.6, "mean_absolute_difference_in_changes_between_members_as_percent_of_their_mean_size": 10.6}}}, {"quantity": "the threshold at 0 K of dissociative attachment, with the electron on what remains, in eV", "methods_and_checks": ["A threshold is the least energy that an electron has to bring for the parts at rest, with no barrier or resonance calculated, and a negative one means that the step gives out energy. Single points in PySCF, in a triple-zeta basis with diffuse functions (quadruple zeta for CCSD(T)), on ωB97X-D3(BJ) structures, with a shared spin–orbit shift and, unless the value is vertical, zero-point energy. A member may never have been made. Each ion has the lowest form that any start reached. Other isomers weren't searched for, and may lie lower. Thresholds of attachment aren't checked against measurements."], "members": [{"member": "e⁻ + WF2Cl → WF2⁻ + Cl", "note": "The methods disagree on the spin of WF2⁻: the doublet is lower in r²SCAN-D4, by up to 0.04 eV. The relaxed WF2⁻ is taken as the quartet in every method.", "ωB97M-V": 2.87, "PBE0-D3(BJ)": 3.16, "r²SCAN-D4": 3.38, "B2GP-PLYP-D3(BJ)": 2.97, "CCSD(T)": 2.82}, {"member": "e⁻ + WF2Cl2 → WF2Cl⁻ + Cl", "ωB97M-V": 2.39, "PBE0-D3(BJ)": 2.55, "r²SCAN-D4": 2.68, "B2GP-PLYP-D3(BJ)": 2.41, "CCSD(T)": 2.22}, {"member": "e⁻ + WF2Cl3 → WF2Cl2⁻ + Cl", "ωB97M-V": 0.66, "PBE0-D3(BJ)": 1.04, "r²SCAN-D4": 1.27, "B2GP-PLYP-D3(BJ)": 0.9, "CCSD(T)": 0.66}, {"member": "e⁻ + WF2Cl4 → WF2Cl3⁻ + Cl", "note": "CCSD(T) is unsure, since its triples move it by 0.84 eV for this value.", "ωB97M-V": -1.01, "PBE0-D3(BJ)": -0.51, "r²SCAN-D4": 0.02, "B2GP-PLYP-D3(BJ)": -0.43, "CCSD(T)": -0.78}], "agreement": {"margin": 0.05, "all methods": {"on_each_member's_sign": {"agree": 3, "disagree": 0, "too_close_to_tell": 1}, "on_each_pair's_order": {"agree": 6, "disagree": 0}}, "PBE0-D3(BJ) against ωB97M-V": {"on_each_member's_sign": {"agree": 4, "disagree": 0}, "on_each_pair's_order": {"agree": 6, "disagree": 0}, "mean_difference": 0.332, "mean_absolute_difference_as_percent_of_the_mean_size": 19.2, "mean_absolute_difference_in_changes_between_members_as_percent_of_their_mean_size": 8.3}, "r²SCAN-D4 against ωB97M-V": {"on_each_member's_sign": {"agree": 3, "disagree": 0, "too_close_to_tell": 1}, "on_each_pair's_order": {"agree": 6, "disagree": 0}, "mean_difference": 0.61, "mean_absolute_difference_as_percent_of_the_mean_size": 35.2, "mean_absolute_difference_in_changes_between_members_as_percent_of_their_mean_size": 17.4}, "B2GP-PLYP-D3(BJ) against ωB97M-V": {"on_each_member's_sign": {"agree": 4, "disagree": 0}, "on_each_pair's_order": {"agree": 6, "disagree": 0}, "mean_difference": 0.235, "mean_absolute_difference_as_percent_of_the_mean_size": 13.6, "mean_absolute_difference_in_changes_between_members_as_percent_of_their_mean_size": 13.6}, "CCSD(T) against ωB97M-V": {"on_each_member's_sign": {"agree": 4, "disagree": 0}, "on_each_pair's_order": {"agree": 6, "disagree": 0}, "mean_difference": 0.0025, "mean_absolute_difference_as_percent_of_the_mean_size": 6.5, "mean_absolute_difference_in_changes_between_members_as_percent_of_their_mean_size": 9.3}}}]}